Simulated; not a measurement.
{"formula": "CuMgGe2O6", "space_group": "C2/c", "property": "altermagnetism and spin splitting", "method": {"name": "r²SCAN+U (U = 3 eV on Cu)", "program": "dft", "known_error": "Its classing of a given order agreed with a second analysis for all 137 antiferromagnets in our tests, so it is as sure as the calculated order and structure."}, "notes": ["The remaining notes are on the crystal's structure and ground state.", "In our tests on ten oxides and oxychlorides of divalent Cu, the gap in r²SCAN with a U missed measured ones by 0.4 eV on average, and was from 1.0 too narrow to 0.4 too wide.", "r²SCAN+U can choose the wrong magnetic order, or give one to a crystal that really has none."], "values": {"is_altermagnet": false, "largest_spin_moment_within_a_sphere_μB": 0.76}, "structure": {"cell": {"a": 9.659, "b": 9.165, "c": 5.101, "beta": 102.78}, "sites": [["Cu", "4e", 0, 0.0954, 0.25], ["Mg", "4e", 0, 0.7315, 0.25], ["Ge", "8f", 0.2003, 0.4062, 0.3028], ["O", "8f", 0.1135, 0.0959, 0.6181], ["O", "8f", 0.1194, 0.2619, 0.1209], ["O", "8f", 0.1415, 0.4314, 0.6101]], "relaxed_in": "r²SCAN+U (U = 3 eV on Cu)", "starting_structure": "a calculated one from the Alexandria database"}, "ground_state": {"method": "r²SCAN+U", "program": "dft", "energy_above_hull_meV_per_atom": 36, "magnetic_order": "antiferromagnetic"}, "notes_on_the_results": {"notes": ["In the calculated order, spins are parallel out to 5.10 Å, and opposed in all of the Cu–Cu pairs at 5.69 Å and in all at 6.58 Å. The real crystal's pattern can be another.", "It isn't an altermagnet, since a translation takes one spin's atoms to the other's, which makes the two spins' bands the same at every k-point. None of the orders that were searched is one."]}}